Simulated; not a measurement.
{"formula": "LaAgCdAs2", "space_group": "P3m1", "property": "effective masses", "method": {"name": "r²SCAN without spin–orbit coupling or phonons, as the bare bands' conductivity masses, averaged over each edge's carriers at 300 K", "program": "The DFT code and BoltzTraP2 26.3.1", "known_error": "In our tests against HSE06 with spin–orbit coupling, r²SCAN's mean masses were 8% off for the electrons of 12 semiconductors and 13% off for the holes of nine, which were mostly too light."}, "notes": ["A carrier's mass is the harmonic mean over directions.", "The distance to the next band is the least at one k-point, among the states within 0.1 eV of the edge.", "A density-of-states mass gives the effective density of states at 300 K, and can lie under the conductivity mass where a band isn't parabolic.", "Spin–orbit coupling splits a degenerate valence top, and can make the holes' density-of-states mass lighter."], "structure": {"cell": {"a": 4.429, "c": 7.159}, "sites": [["La", "1a", 0, 0, 0], ["Ag", "1b", "1/3", "2/3", 0.3455], ["Cd", "1c", "2/3", "1/3", 0.6052], ["As", "1b", "1/3", "2/3", 0.7471], ["As", "1c", "2/3", "1/3", 0.2253]], "relaxed_in": "r²SCAN", "starting_structure": "a calculated one, made by putting other elements into a structure from the Materials Project or the Crystallography Open Database and relaxing it with the learned potential PET-OMat"}, "values": {"electron_mass_mₑ": 0.25, "electron_density_of_states_mass_mₑ": 0.23, "effective_density_of_conduction_states_at_300_K_per_cm3": 2.7e+18, "conduction_bottom_at": "Γ", "distance_to_the_next_conduction_band_eV": 0.81, "hole_mass_mₑ": 0.33, "hole_masses_by_direction_mₑ": {"in the ab plane": 0.26, "along c": 0.75}, "hole_density_of_states_mass_mₑ": 0.69, "effective_density_of_valence_states_at_300_K_per_cm3": 1.4e+19, "valence_top_at": "Γ", "distance_to_the_next_valence_band_eV": 0.0}, "ground_state": {"method": "r²SCAN", "program": "dft", "energy_above_hull_meV_per_atom": 0, "magnetic_order": "none"}, "notes_on_the_results": {"notes": ["Two bands meet at the valence top, to within 5 meV.", "The remaining notes are on the crystal's structure and ground state.", "At its size, the gap in r²SCAN is typically 20 to 40% too narrow, by our tests, and can be under half the real one."]}, "run_times": {"this_property": ["r²SCAN single point with band energies, 7 runs (5 atoms, 240 k-points): from 6 s (bands at 1 k-point) to 25 s (bands at 320 k-points) on 4 vCPUs (AMD EPYC), summing to 1.9 min.", "BoltzTraP2, band interpolation and Boltzmann transport (5 atoms, 3 bands, 769 irreducible k-points): 30 s on 4 vCPUs (Intel Xeon).", "Together these used 9.5 vCPU-minutes."]}}